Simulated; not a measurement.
{"defect": "a dangling bond on Ge, backed by two Si and one Ge", "passivant": "F", "place": "1.4 Å into the Si₀.₇₅Ge₀.₂₅ from interface 1, relaxed Si₀.₇₅Ge₀.₂₅(001) under SiO₂", "stack": "SiO₂ on relaxed Si₀.₇₅Ge₀.₂₅(001)", "series": ["one dangling bond's passivants (at H107, a dangling bond on Ge, backed by two Si and one Ge) in a stack of SiO₂ on relaxed Si₀.₇₅Ge₀.₂₅(001), by the passivant", "F on the dangling bonds in a stack of SiO₂ on relaxed Si₀.₇₅Ge₀.₂₅(001)", "F, at the dangling bond that H107 leaves in a stack of SiO₂ on relaxed Si₀.₇₅Ge₀.₂₅(001), and in stacks of the same bonding, by the channel's share of Ge"], "model": "The clean cell has 212 atoms and is 11.0 × 11.0 Å in the plane. It repeats 18 Å of Si₀.₇₅Ge₀.₂₅ and 12 Å of amorphous SiO₂, with no vacuum. In the plane the Si₀.₇₅Ge₀.₂₅ has r²SCAN's lattice constant (a = 5.495 Å). The alloy is ordered, but its atoms that bond to the film's anions are all Si, and those that bear H are Ge. Its band edges are those of a 16-atom cell of another order, which in r²SCAN lay within 0.06 eV (about 10% of the gap) of the mean of six random 64-atom ones. The film is one small, fully bonded network of about 2.3 g/cm³, which stands in for the glass. The channel's atoms with one, two and three bonds to O number 5, 2 and 1 at interface 1, and 4, 3 and 2 at interface 2. The cell has the bonds of a model of SiO₂ on relaxed Si₀.₅Ge₀.₅(001). That is one of 48 networks that were annealed by switching bonds under a model of springs, with four H atoms on chosen sorts of site. The learned potential PET-MAD relaxed the lowest, and r²SCAN chose among eight for a low energy, a clean gap, a small field in the channel and a usual density. The cell was aged until 47 anneals and pushes with PET-MAD proposed nothing that r²SCAN put 0.01 eV lower. r²SCAN then relaxed its atoms and its period. A real interface has many local structures, and this is only one. The alloy's order has two planes of pure Si and two of half Ge in turn, which a trend with depth will follow.", "method": "Plane-wave PAW DFT in our DFT code, with waves that fade out about a cutoff of 510 eV and end at 561, the one k-point (¼, ¼, ¼) and 0.01 eV of Gaussian smearing. The meta-GGA r²SCAN and the screened hybrid HSE06 each relaxed all the atoms, at a fixed lattice. The learned potential PET-MAD, which knows no charge, relaxed 12 starts of the bare defect and 40 with the passivant, and proposed their forms. Rough neutral single points, and then the relaxed states' orbitals, suggested which charges could be stable with the Fermi level between about -1.6 and 2.6 eV on HSE06's scale below. No charge past ±4 was tried, nor past ±2 in a cell that differs from the clean one only by an O atom or an added H. r²SCAN relaxed the likeliest forms, and any that were built by rule, with the charge +1, 0 or −1 when bare and 0 with the passivant. In each charge that the passivated one held, it also relaxed any new form among the lowest two that another learned potential found from those forms and 32 or more distortions. For the passivated defect that search had two rounds, whose starts and forms are counted together, repeats included. The second had more and other distortions, and handed up to twice as many forms to r²SCAN. HSE06 relaxed the lowest of them, and further starts. Each charge's lowest state was then solved again with a free spin and a search for lower electronic states. A charge counts only if it stays at the defect, and its periodic images are removed by this study's own solution of Komsa and Pasquarello's model for layered dielectrics. The single points are only of the charges that HSE06 holds. So small a cell can't show a shallow level. A layer's band edges are calculated apart, in the same functional on a k-mesh, and lined up by the potential at its inner atoms. They are the bulk material's, and lack a thin layer's confinement, though a monolayer's are those of the lone sheet. A crystal's have r²SCAN's shift from spin–orbit coupling, which nothing else has, and a glass's lie in the tails of its bands. No energy has vibrations or temperature.", "known_errors": "Against 10 measured activation energies of H₂'s reaction with dangling bonds and of the H's loss, with zero-point terms, HSE06 was 0.35 eV off on average (16% of their size). That missed our marks, but beat predicting no change between like cases. The others' mean misses were: HISS 0.36 eV (17%), r²SCAN 0.39 eV (18%). At the Si and Ge of a channel, its barriers counted from H₂ in the gas were on average 0.33 eV too low (21%), and its energies to free an H atom 0.48 eV too high (18%). Some of the measured barriers count from H₂ dissolved in the oxide, which could move that first error by 0.1 eV (6%) either way. Those are all in Si, SiGe, SiC or SiO₂, and no other material's, passivant's or step's energy was checked. r²SCAN's anharmonic X–H stretches were on average 2.6% from 12 measured ones, some of them on free surfaces. That failed our check, as it did no better between like cases than predicting no change. Against 10 measured levels of dangling bonds at Si and SiC under SiO₂, HSE06 was 0.58 eV off on average (28% of the gap). That failed our check, as it did no better between like cases than predicting no change. On Si its +1/0 levels were on average 0.31 eV too low (28%), and its 0/−1 levels 0.13 eV too high (12%). On SiC those of a C adatom over a second-layer C, which may not be the measured centre, were 2.01 eV too high (62%). Against 46 measured levels of main-group defects in bulk crystals, placed in the middle of such stacks' channels, HSE06 gave a value for 43, and was 0.13 eV off on average (7% of the gap). That missed our marks, but beat predicting no change between like cases. Against 24 measured levels of transition metals placed likewise, HSE06 was 0.18 eV off on average (13% of the gap). That passed our check. Against 9 measured levels in insulators, which are less surely assigned, HSE06 gave a value for 7, and was 0.54 eV off on average (8% of the insulator's calculated gap), mostly too low. That missed our marks, but beat predicting no change between like cases. Against 36 measured valence offsets at insulators, HSE06 was 0.73 eV off on average (36% of their size), mostly too low. That missed our marks, but beat predicting no change between like cases. HSE06's isotropic hyperfine couplings were a median of 22% from 9 measured ones. That missed our marks, but beat predicting no change between like cases. A 4×4 k-mesh moved r²SCAN's formation energies of seven defects by up to 0.03 eV (about 1%) in a stack on Si that is 12 Å wide, and a Si vacancy's by 0.18 eV (about 5%) in one of 11 Å. The search for forms had one round unless the method says two, and it can miss a lower one, above all in a glass. After one round, a harder search put some charge over 0.1 eV lower in r²SCAN in 18 of 70 random defects, by 0.55 eV on average (19% of those formation energies) and up to 1.3. After two, a third round did so in 8 of 50 others, by 0.47 eV on average (23% of those formation energies) and up to 1.0. A state with fewer than two unpaired electrons had our DFT code's light search for lower electronic states, and its standard one lowered none of 180 such states. In 139 defects, VASP's r²SCAN levels on the same structures differed by 0.02 eV on average (0.8% of the first layer's HSE06 gap). In 73 cases drawn at random, a wider search from another seed found a passivated form over 0.1 eV lower in r²SCAN for 21, by up to 3.44 eV (74% of its binding energy). In 69 cases, VASP's r²SCAN binding energy on the same structures differed by 0.03 eV on average (0.5%).", "notes": ["The stack was built round an H atom at this site, so a larger passivant may have less room than one that was there as the insulator grew.", "In each charge the search preferred forms in which the passivant stays as a cap on that atom. One with other bonds can be lower.", "The lone interstitial: In HSE06's charge +1 it brings the new bonds Si49–F213 and Si58–F213. In HSE06's charge −1 it brings the new bond Si58–F213.", "With the passivant: No other charge was run, as no form had an orbital at the defect that could take one in that range. This cell can't show a shallow level.", "The interstitial F that some binding energies count from isn't at the named place in every charge. In HSE06 its charge −1 lies 8.9 Å into the Si₀.₇₅Ge₀.₂₅."], "conventions": "Edges, levels and orbitals count from each functional's own valence edge of Si₀.₇₅Ge₀.₂₅, where that layer comes nearest to the bare defect, though a lone interstitial inside that layer counts from the edge at its own place. A built-in field makes that edge vary with depth, which moves any energy that changes the charge. A binding energy is what it takes to remove the passivant, and a reaction energy is negative where passivation gives energy off. An energy at an edge or at mid-gap has the Fermi level there in Si₀.₇₅Ge₀.₂₅, and each defect in its lowest held charge. Atoms keep their numbers in the clean stack, added ones follow those, and z runs across the layers. Each near atom is at its periodic image nearest the defect, so a bond may cross the cell's edge. An IAO charge is an atom's charge in our DFT code's intrinsic atomic orbitals.", "band_edges_eV": {"HSE06": {"Si₀.₇₅Ge₀.₂₅": {"valence": 0.0, "conduction": 1.01}, "amorphous SiO₂": {"valence": -4.16, "conduction": 3.31}}, "HISS": {"Si₀.₇₅Ge₀.₂₅": {"valence": 0.0, "conduction": 1.27}, "amorphous SiO₂": {"valence": -4.7, "conduction": 3.84}}, "TASK": {"Si₀.₇₅Ge₀.₂₅": {"valence": 0.0, "conduction": 0.94}, "amorphous SiO₂": {"valence": -3.94, "conduction": 4.55}}, "r²SCAN": {"Si₀.₇₅Ge₀.₂₅": {"valence": 0.0, "conduction": 0.67}, "amorphous SiO₂": {"valence": -3.57, "conduction": 2.8}}, "G₀W₀ from HSE06, in the bulk crystal, on HSE06's scale, with no like correction to the defect's levels": {"known_error": "G₀W₀'s edges aren't shown to be better than the hybrids'. It has no vertex terms or vibrations, its gap of Si is 1.41 eV, or 26% over the 1.12 measured at room temperature, and a start from r²SCAN made seven crystals' gaps 6 to 15% narrower.", "Si₀.₇₅Ge₀.₂₅": {"valence": -0.55, "conduction": 0.72}}}, "binding_energy_eV": {"against a free F atom": {"with both in charge 0": {"HSE06": 4.46, "HISS": 4.57, "r²SCAN": 4.66}, "at the valence edge": {"HSE06": 4.3, "HISS": 4.29, "r²SCAN": 4.66}, "at mid-gap": {"HSE06": 4.46, "HISS": 4.57, "r²SCAN": 4.66}, "at the conduction edge": {"HSE06": 4.25, "HISS": 4.39, "r²SCAN": 4.53}}, "against interstitial F, as found at one place 7.1 Å into the Si₀.₇₅Ge₀.₂₅": {"at the valence edge, where HSE06 gives that the charge +1": {"HSE06": 1.19, "r²SCAN": 1.55}, "at mid-gap, where HSE06 gives that the charge +1": {"HSE06": 1.86, "r²SCAN": 1.89}, "at the conduction edge, where HSE06 gives that the charge −1": {"HSE06": 1.41, "r²SCAN": 1.58}}}, "reaction_energy_at_mid-gap_eV": {"exchanging atoms with F₂ molecules": {"HSE06": -3.69, "HISS": -3.92, "r²SCAN": -3.81}, "from HF, giving off 1/2 H₂": {"HSE06": -0.78, "HISS": -0.88, "r²SCAN": -0.99}}, "effect on the gap of Si₀.₇₅Ge₀.₂₅": {"bare, it has a deep level in the gap; with the passivant, it is neutral across the gap": ["HSE06", "HISS", "r²SCAN"]}, "lowest_held_charges_as_the_Fermi_level_rises_through_that_gap": {"bare": {"HSE06": ["+1", "0", "−1"], "HISS": ["+1", "0", "−1"], "TASK": ["0", "−1"], "r²SCAN": ["0", "−1"]}, "passivated": {"HSE06": ["0"], "HISS": ["0"], "r²SCAN": ["0"]}}, "charge_transition_levels_eV": {"bare": {"+1/0": {"HSE06": 0.16, "HISS": 0.28, "TASK": -0.13, "r²SCAN": -0.11}, "0/−1": {"HSE06": 0.79, "HISS": 1.09, "TASK": 0.68, "r²SCAN": 0.54}}, "passivated": "No deep level was found."}, "agreement_of_the_functionals": {"spread_of_the_binding_energy_at_mid-gap": "0.20 eV, or 4% of HSE06's binding energy", "all_give_the_reaction_with_the_elements_one_sign": true, "all_give_one_effect_on_the_gap": true}, "bare_at_mid-gap_in_HSE06": [{"charge": "0", "net_spin_moment_mu_B": 1, "atoms": [{"atom": "Ge100", "bonds_angstrom": {"Si92": 2.353, "Si97": 2.409, "Ge93": 2.425}, "bond_angles_degrees": [100.9, 108.7, 120.0], "iao_charge": -0.04, "iao_charge_in_the_clean_stack": 0.01}], "largest_move_of_a_host_atom_angstrom": {"within 5 Å": 0.1, "beyond": 0.09}, "hirshfeld_spins": {"Ge100": 0.52}, "hyperfine_couplings_MHz": [{"atom": "Ge100", "isotope": "Ge-73", "isotropic": -151.9, "principal_values": [-206.0, -125.0, -124.8]}, {"atom": "Si83", "isotope": "Si-29", "isotropic": -38.8, "principal_values": [-43.5, -37.0, -35.7]}, {"atom": "Si82", "isotope": "Si-29", "isotropic": -30.3, "principal_values": [-33.6, -29.4, -27.8]}, {"atom": "Si97", "isotope": "Si-29", "isotropic": -12.6, "principal_values": [-19.8, -9.5, -8.4]}], "localised_orbitals": [{"eV": -0.15, "spin": "up", "filling": 1.0, "share_on_the_near_atoms": 0.75, "largest_shares": {"Ge100": 0.39, "Ge93": 0.06, "Si92": 0.06}}, {"eV": 1.18, "spin": "down", "filling": 0.0, "share_on_the_near_atoms": 0.65, "largest_shares": {"Ge100": 0.31, "Si92": 0.06, "Ge93": 0.05}}], "included_correction_for_periodic_images_eV": 0.0}], "passivated_in_HSE06": [{"charge": "0", "net_spin_moment_mu_B": 0, "atoms": [{"atom": "F213", "bonds_angstrom": {"Ge100": 1.758}, "iao_charge": -0.53}, {"atom": "Ge100", "bonds_angstrom": {"F213": 1.758, "Si92": 2.349, "Si97": 2.419, "Ge93": 2.44}, "bond_angles_degrees": [99.2, 100.3, 105.0, 109.3, 118.7, 121.4], "iao_charge": 0.47, "iao_charge_in_the_clean_stack": 0.01}], "new_bonds_angstrom": {"Ge100–F213": 1.76}, "largest_move_of_a_host_atom_angstrom": {"within 5 Å": 0.19, "beyond": 0.1}, "included_correction_for_periodic_images_eV": 0.0, "near_atoms_angstrom": {"Ge100": [-0.01, 0.29, -0.83], "F213": [0.01, -0.29, 0.83], "Si92": [-1.07, -1.51, -1.9], "Si97": [-1.71, 1.99, -0.63], "O195": [-1.87, 1.83, 1.02], "O183": [0.66, 2.54, 1.17], "Ge93": [2.03, 1.29, -1.74], "O201": [2.69, -1.5, 0.82], "O156": [1.45, -0.26, 2.89], "Si117": [-0.76, 2.56, 1.96], "Si99": [-2.81, -2.2, -0.45], "O182": [-2.6, -2.35, 1.19], "Si123": [2.84, -0.83, 2.29], "Si83": [-2.31, -0.11, -3.3], "O165": [-0.51, 2.08, 3.46], "Si82": [0.58, 2.69, -3.11], "Si124": [0.59, -1.03, 4.02], "O185": [0.19, -2.5, 3.47], "O203": [-0.74, -0.26, 4.49]}}], "higher_forms_with_the_passivant": {"charge 0": {"r²SCAN": [{"eV_higher": 2.15, "net_spin_moment_mu_B": 0, "new_bonds_angstrom": {"Ge89–O195": 1.83, "Si97–Si117": 2.33, "Ge100–F213": 1.77}, "broken_bonds_angstrom": {"Ge89–Si97": 3.03, "Si117–O195": 3.36}}]}}, "run_times": ["r²SCAN relaxation in our DFT code, 10 runs (211 to 212 atoms): 55 to 384 s each on 16 vCPUs (AMD EPYC, AMD EPYC 9755, AMD EPYC 9R45, Intel Xeon, Intel Xeon 6975P-C).", "search of the defect's forms with the learned potential PET-MAD, 5 runs (211 to 213 atoms): 146 to 322 s each on 16 vCPUs (AMD EPYC, Intel Xeon).", "r²SCAN single point with a search for lower states in our DFT code, 4 runs (211 to 212 atoms): 92 to 223 s each on 16 vCPUs (AMD EPYC, Intel Xeon).", "r²SCAN rough single points on the proposed forms in our DFT code, 12 runs (211 to 213 atoms): 26 to 152 s each on 16 vCPUs (AMD EPYC, Intel Xeon, Intel Xeon 6975P-C).", "HSE06 relaxation in our DFT code, 4 runs (211 to 212 atoms): 258 to 1,300 s each on 16 vCPUs (AMD EPYC, Intel Xeon).", "HSE06 single point with a search for lower states in our DFT code (212 atoms): 30 s on one H200.", "HSE06 single point with a search for lower states in our DFT code, 3 runs (211 atoms): 611 to 863 s each on 32 vCPUs (AMD EPYC, AMD EPYC 9755).", "HISS single point with a search for lower states in our DFT code, 4 runs (211 to 212 atoms): 44 to 58 s each on one H100.", "HISS single point with a search for lower states in our DFT code (212 atoms): 56 s on one H200.", "TASK single point with a search for lower states in our DFT code, 4 runs (211 to 212 atoms): 88 to 338 s each on 16 vCPUs (AMD EPYC, Intel Xeon).", "r²SCAN relaxation in our DFT code, 25 runs (212 to 213 atoms): 10 to 24 s each on one H100.", "relaxations with a learned potential, and not DFT, 8 runs (212 to 213 atoms): 3 to 20 s each on one shared H100.", "r²SCAN single point with a search for lower states in our DFT code, 4 runs (212 to 213 atoms): 11 to 15 s each on one H100.", "HSE06 relaxation in our DFT code, 5 runs (212 to 213 atoms): 14 to 26 s each on one H100.", "HSE06 single point with a search for lower states in our DFT code, 4 runs (212 to 213 atoms): 30 to 42 s each on one H100."]}